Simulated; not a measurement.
{"formula": "Ba2ZnTeO6", "space_group": "Fm-3m", "property": "elastic stiffness", "method": {"name": "r²SCAN, from the stresses under strains of about 1% with the atoms relaxed, at 0 K", "program": "dft", "known_error": "In our tests of r²SCAN on semiconductors and insulators without moments, the bulk modulus was typically 6% from the measured one (167 crystals), and the shear modulus 4%, mostly too high (57)."}, "notes": ["The constants are the independent ones, in Voigt's notation.", "The first three moduli are a polycrystal's, as Hill's means of Reuss's and Voigt's bounds, and they give the sound speeds and the Debye temperature. The hydrostatic bulk modulus is a single crystal's, in the limit of zero pressure. The minimum conductivity is Cahill's estimate of what vibrations alone would carry in the same solid fully disordered, at high temperature, and isn't the crystal's.", "An elastically stable crystal can still have unstable vibrations.", "The values leave out spin–orbit coupling.", "The remaining notes are on the crystal's structure and ground state.", "The gap of an oxide of Zn, Cd, In or tetravalent Sn in r²SCAN is often half the real one."], "structure": {"cell": {"a": 8.148}, "sites": [["Ba", "8c", 0.25, 0.25, 0.25], ["Zn", "4a", 0, 0, 0], ["Te", "4b", 0.5, 0.5, 0.5], ["O", "24e", 0.2617, 0, 0]], "relaxed_in": "r²SCAN", "starting_structure": "a calculated one from the Materials Project"}, "values": {"bulk_modulus_GPa": 133, "shear_modulus_GPa": 60.0, "young_modulus_GPa": 156, "poisson_ratio": 0.3, "elastically_stable": true, "elastic_constants_GPa": {"C11": 173, "C12": 112, "C44": 94.0}, "density_g_per_cm3": 6.92, "hydrostatic_bulk_modulus_GPa": 133, "bulk_modulus_bounds_GPa": [133, 133], "shear_modulus_bounds_GPa": [51.4, 68.6], "universal_anisotropy_index": 1.7, "bulk_over_shear_modulus": 2.21, "young_moduli_along_x_y_z_GPa": [85.2, 85.2, 85.2], "linear_compressibilities_along_x_y_z_per_TPa": [2.51, 2.51, 2.51], "longitudinal_sound_speed_km_per_s": 5.54, "transverse_sound_speed_km_per_s": 2.94, "mean_sound_speed_km_per_s": 3.29, "debye_temperature_K": 411, "minimum_lattice_thermal_conductivity_W_per_m_K": 1.1}, "measured": ["Measured on Ba2ZnTeO6 (12-layer polytype, R-3m): bulk modulus 108 GPa (powder, synchrotron X-ray diffraction in a diamond anvil cell with neon)."], "ground_state": {"method": "r²SCAN", "program": "dft", "energy_above_hull_meV_per_atom": 0, "magnetic_order": "none"}, "run_times": {"this_property": ["r²SCAN relaxation in a fixed cell for the elastic constants, 3 runs (10 atoms, 5×5×5 k-mesh): from 4 s (2 steps) to 18 s (6 steps) on 4 vCPUs (AMD EPYC), summing to 38 s."]}}